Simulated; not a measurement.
{"formula": "TlBCl4", "space_group": "P-42_1c", "property": "refractive index and optical absorption", "method": {"name": "r²SCAN+rVV10 by independent particles, moved to HSE06's gap, without excitons, local fields, phonons or spin–orbit coupling", "program": "dft", "known_error": "In our tests on 54 crystals with direct gaps over 1.2 eV, it missed the refractive index measured below the gap by 3% on average, while Abbe numbers were about a quarter too high, and absorption near the edge was often only half the measured."}, "notes": ["The onsets share the error of HSE06's gap. In our tests on ten halides of Tl or Pb, HSE06 without spin–orbit coupling missed the measured gap by 0.3 eV on average, either way.", "In our tests on five halides of Tl or Pb, HSE06's gap with the coupling was 0.4 to 1.0 eV narrower than the measured one.", "Coordinates of k are in the reciprocal axes of the conventional cell.", "The remaining notes are on the crystal's structure and ground state.", "Without spin–orbit coupling, the gap in r²SCAN+rVV10 of a halide of Tl or Pb is typically about 10% too narrow.", "With spin–orbit coupling a gap in r²SCAN+rVV10 is usually too narrow, so it needn't be nearer the real one than the gap without."], "caution": "Some of these results are doubtful; see the notes after them.", "structure": {"cell": {"a": 6.261, "c": 8.007}, "sites": [["Tl", "2a", 0, 0, 0], ["B", "2b", 0, 0, 0.5], ["Cl", "8e", 0.081, 0.2287, 0.366]], "relaxed_in": "r²SCAN+rVV10", "starting_structure": "a calculated one, made by putting other elements into a structure from the Materials Project or the Crystallography Open Database and relaxing it with the learned potential PET-OMat"}, "values": {"refractive_index_at_long_wavelengths": 1.81, "electronic_permittivity": 3.29, "refractive_index_at_589_nm": 1.85, "refractive_index_at_589_nm_by_polarisation": {"across c": 1.84, "along c": 1.87}, "birefringence_at_long_wavelengths": 0.032, "birefringence_at_589_nm": 0.035, "abbe_number": 35, "onset_of_direct_absorption_at_1_per_μm_eV": 5.78, "onset_above_band_gap_eV": 0.01, "onset_of_direct_absorption_at_10_per_μm_eV": 6.04, "direct_absorption_at_589_nm_per_μm": 0, "efficiency_of_an_ideal_solar_cell_0.5_μm_thick_by_direct_absorption_percent": 0.0}, "ground_state": {"method": "r²SCAN+rVV10", "program": "dft", "energy_above_hull_meV_per_atom": 11, "magnetic_order": "none"}, "notes_on_the_results": {"notes": ["Every transition is moved up by 0.72 eV, which makes the least direct gap 5.77 eV, as in HSE06. That is also its band gap.", "The transition across r²SCAN+rVV10's least direct gap, at a point near k = (0.45, 0, 0.5), is allowed: its Kane energy 2|p|²/m is 1.44 eV, as a mean over polarisations (1.1 across c and 2.2 along c). That is summed over the 2 transitions within about 0.03 eV of the lowest. Another strong transition lies only 0.06 eV higher, and isn't counted.", "The polarisations' onsets lie close together: their spread, from where one reaches 1 per μm to where all do, is 0.01 eV.", "Up to 13 eV, the mean ε₂, smoothed by 0.1 eV, has peaks of 5.3 at 7.4 eV, 3.5 at 8.5 eV, 3.9 at 10.2 eV and 4.3 at 11.9 eV.", "Spin–orbit coupling, which is left out, narrows the least direct gap by 0.46 eV, and may move the onsets by as much.", "The remaining notes are on the crystal's structure and ground state.", "The crystal lies 11 meV per atom above another structure of this formula, one built by analogy with a form of TlAlBr₄, in space group P2/c."]}, "run_times": {"this_property": ["HSE06 single point with band energies (12 atoms, 3×3×3 k-mesh, bands at 6 k-points): 20 s on 16 vCPUs (Intel Xeon).", "r²SCAN+rVV10 single point with independent-particle optics (12 atoms, 64 k-points, 101 bands, k·p interpolation between the k-points): 58 s on 4 vCPUs (Intel Xeon).", "r²SCAN+rVV10 single point with independent-particle optics (12 atoms, 64 k-points, 1 k-point for the optics, 33 empty bands): 36 s on 4 vCPUs (Intel Xeon).", "Together these used 12 vCPU-minutes."]}}